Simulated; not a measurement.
{"formula": "Mg2WO5", "space_group": "Cmcm", "property": "band gap under pressure", "method": {"name": "r²SCAN, from cells of slightly less and more volume with the shape and atoms relaxed, at 0 K", "program": "dft", "known_error": "In our tests of r²SCAN on nine mostly stiff crystals without moments, the gap's dE/d ln V was on average 1.0 eV from the measured one and its dE/dP 7 meV per GPa, though a soft crystal's error per GPa can be many times that."}, "notes": ["The slopes leave out spin–orbit coupling, which can change them.", "The remaining notes are on the crystal's structure and ground state.", "The gap in r²SCAN is typically 20 to 30% too narrow, by our tests."], "caution": "Some of these results are doubtful; see the notes after them.", "values": {"gap_slope_with_pressure_meV_per_GPa": -5.2, "gap_slope_with_log_volume_eV": 0.64, "least_direct_gap_slope_with_log_volume_eV": -0.09, "hydrostatic_bulk_modulus_GPa": 125}, "structure": {"cell": {"a": 3.804, "b": 10.061, "c": 10.006}, "sites": [["Mg", "8f", 0, 0.1426, 0.0576], ["W", "4c", 0, 0.8223, 0.25], ["O", "4c", 0, 0.2838, 0.25], ["O", "8f", 0, 0.0446, 0.6243], ["O", "8f", 0, 0.2995, 0.5947]], "relaxed_in": "r²SCAN", "starting_structure": "a calculated one from the Alexandria database"}, "ground_state": {"method": "r²SCAN", "program": "dft", "energy_above_hull_meV_per_atom": 74, "band_gap_eV": 2.85, "band_gap_with_spin_orbit_eV": 2.82, "magnetic_order": "none"}, "notes_on_the_results": {"notes": ["With 2% less and more volume (steps of 0.02 in ln V), and the shape and atoms relaxed, the pressure changes by +2.61 and −2.38 GPa, which is a bulk modulus of 125 GPa. Each 1% of volume changes a by 0.08%, b by 0.54% and c by 0.38%.", "The r²SCAN gap changes by −14 meV when squeezed and by +11 meV when stretched, so dE/d ln V is 0.64 eV and dE/dP is −5.2 meV per GPa.", "The least direct gap changes by +1 meV when squeezed and by −3 meV when stretched, so its dE/d ln V is −0.09 eV and its dE/dP is 0.7 meV per GPa. The two sides differ, so that slope is rough.", "A slope of under 1 eV in the volume is within the method's error, so even its sign is unsure."]}, "run_times": {"this_property": ["r²SCAN relaxation in a fixed cell, 6 runs (16 atoms, 192 k-points): from 11 s (4 steps) to 24 s (6 steps) on 16 vCPUs (AMD EPYC), summing to 89 s.", "r²SCAN single point with band energies, 3 runs (16 atoms, 48 k-points, bands at 28 k-points): 10 to 14 s each on 4 vCPUs (AMD EPYC), summing to 37 s.", "Together these used 26 vCPU-minutes."]}}